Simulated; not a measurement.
{"molecule": "TaCl5(NMe3)", "what": "How pentachloro(trimethylamine)tantalum ionises, takes up an electron and breaks into ions, in the gas", "formula": "C3H9Cl5NTa", "ligands": {"NMe3": "trimethylamine"}, "about": "Each species is calculated as one molecule in vacuum, in its lowest form found. Molecules are chosen to fill series, and some have never been made.", "series": ["The ions of MCl5(NMe3), in the gas", "The ions of TaCl5L (L neutral), in the gas", "Ions by the loss of Cl from MCl5(NMe3), in the gas", "Ions by the loss of Cl from TaCl5L (L neutral), in the gas", "Ions by the loss of NMe3 from MCl5(NMe3), in the gas", "Ions by the loss of L from TaCl5L (L neutral), in the gas"], "method": {"program": "PySCF 2.15.1, with density fitting. Our own code converges most of its orbitals, by direct minimisation, moves the atoms, and does some of its sums in a faster order.", "structures": "Relaxed in ωB97X-D3(BJ) and def2-TZVP (def2-SVP on C and H past 12 atoms), with core potentials beyond Kr, and with diffuse s and p functions for an anion. Differences of its forces gave the harmonic vibrations. Hirshfeld's charges and spins rest on spherical, spin-restricted Hartree–Fock atoms in their ground configurations, with fractional fillings.", "search": "A neutral's shapes, conformers and spins were searched with the learned potential OrbMol-v2, and then with DFT. Each ion was relaxed in its likely spins, first in def2-SVP, from the neutral's structure, from forms that the potential proposed and, with up to 8 atoms, from stretched and bent ones. It's the lowest form that any start reached, even if its bonds changed. Other isomers weren't searched for, and may lie lower.", "energies": "Differences of single points on those structures, with all electrons and scalar relativity (X2C), in x2c-TZVPPall with diffuse s, p and d functions (on H, x2c-TZVPall with a diffuse s). Each electronic state is the lowest found in ωB97X-D3(BJ), and the other methods start from it. Open shells are unrestricted, and so is a singlet where that was found to lower it. The main method is ωB97M-V, whose VV10 term is added after convergence, and B2GP-PLYP is a double hybrid. Each species has the spin that is lowest in ωB97M-V, unless all three other functionals put another lower. PBE0, and r²SCAN more so, tend to spread a hole or an extra electron too widely, which makes such ions too stable. An anion counts only if it holds its electron, in ωB97M-V and at its own structure, since the energy of one that doesn't depends on the basis.", "shared_terms": "Every method's value includes the same spin–orbit shift, from two-component X2C with Boettger's screening, in a split-valence basis, with 30% exact and 70% non-collinear Slater exchange, whose spin part is scaled where a transition metal's spin would otherwise change. In tests that scaling itself lowered a state by up to 0.14 eV (2% of an ionisation energy), and which states had it isn't recorded. The shift can also miss much of a degenerate level's lowering, which matters most in small radicals of heavy metals. Adiabatic values and thresholds are for 0 K, with the same unscaled zero-point energies. Vertical ones have none. An affinity is positive where the anion lies below the neutral.", "neutrals_whose_search_was_refined_in_PBE0-D3(BJ)_in_dft": ["TaCl5(NMe3)", "TaCl5", "NMe3"]}, "checks_against_measurements": ["On 24 measured vertical ionisation energies of transition metals' compounds (d⁰ and d¹⁰ halides and oxides, metallocenes and two carbonyls), ωB97M-V is off by a mean of 0.22 eV (2.3%), which passes the limit of 5% that was set beforehand, as do its trends. It had no case like this one, so this counts as unchecked.", "On 23 measured adiabatic ionisation energies of transition metals' compounds (small oxides, carbonyls, Cp compounds and three monofluorides), ωB97M-V is off by a mean of 0.22 eV (2.9%), which passes the limit of 5% that was set beforehand, as do its trends. It had no case like this one, so this counts as unchecked.", "On 36 measured adiabatic electron affinities of transition metals' compounds (mostly oxides and carbonyls, with only two halides), ωB97M-V is off by a mean of 0.20 eV (9.8%), which passes the limit of 12% that was set beforehand, as do its trends. It had no case like this one, so this counts as unchecked.", "On 14 measured vertical detachment energies (two thirds of them of metal halides' closed-shell anions), ωB97M-V is off by a mean of 0.13 eV (2.7%), but that is too few to judge. It gave no value for 1 more. Its mean signed error is -2.0%, and its largest is 0.22 eV. Its differences between related molecules are 17% off, and 5 of the 5 that are clearly not zero have the right sign. The other methods' mean errors are PBE0-D3(BJ) 11.1% on 14, r²SCAN-D4 15.0% on 14, B2GP-PLYP-D3(BJ) 5.4% on 14, CCSD(T) 1.2% on 14.", "On 16 measured thresholds of dissociative ionisation (of halomethanes, three hydrides and three carbonyls), ωB97M-V is off by a mean of 0.25 eV (2.1%), which passes the limit of 3% that was set beforehand, as do its trends. It had no case like this one, so this counts as unchecked.", "Vertical affinities and the other thresholds have no check of their own."], "check_of_the_search": "120 of these molecules, of up to 25 atoms, were drawn at random and calculated again from other starts, with twice the search. Of 63 main-group ones, 59 kept their ionisation energies and adiabatic affinity within 0.05 eV (about 0.5% of an ionisation energy), and in 1 a value changed by over 0.2 eV or only one search found the ion. Of 57 with a transition metal, 54 kept their ionisation energies and adiabatic affinity within 0.05 eV (about 0.5% of an ionisation energy), and in none a value changed by over 0.2 eV or only one search found the ion.", "check_in_a_second_code": "Psi4 1.11 repeated ωB97M-V's single points for 56 small molecules drawn at random, from its own first guess and with no search for the electronic state. Of 99 adiabatic ionisation energies and affinities, 88 agree within 0.02 eV (about 0.2% of an ionisation energy, or 1% of an affinity), and 9 differ by over 0.1 eV. In 8 of those Psi4's total energies are the higher, as they would be if it stopped in a higher state. The median difference is 0.3 meV. ", "ionisation": {"vertical_ionisation_energy": {"eV": {"ωB97M-V": 10.55, "PBE0-D3(BJ)": 10.07, "r²SCAN-D4": 9.78, "B2GP-PLYP-D3(BJ)": 10.42}, "agreement": "They agree on its sign, and span 0.77 eV (7% of ωB97M-V's).", "of_which_eV": {"spin–orbit": 0.0}}, "adiabatic_ionisation_energy": {"the_ion_is": "loosely held pieces", "eV": {"ωB97M-V": 8.44, "PBE0-D3(BJ)": 8.18, "r²SCAN-D4": 8.07, "B2GP-PLYP-D3(BJ)": 8.5}, "agreement": "They agree on its sign, and span 0.43 eV (5% of ωB97M-V's).", "of_which_eV": {"zero-point": -0.15, "spin–orbit": 0.02}}, "the_ion's_relaxation_from_the_neutral's_structure_in_ωB97M-V_eV": -1.99, "the_orbital_that_is_emptied_in_ωB97M-V": {"percent_on": {"Cl 3p": 100}, "rms_radius_Å": 2.3, "without_that_electron_it_is_a": "doublet"}, "notes": ["TaCl5(NMe3)⁺ has 1 stretched or broken Ta–N bond (4.99 Å). Without the long bond, its pieces are TaCl5 (Hirshfeld charge +0.12) and C3H9N (Hirshfeld charge +0.88).", "A spectrum is unlikely to show the adiabatic value, since that form is so unlike the neutral, and a barrier may lie between them.", "In the search's def2-SVP, the lowest form with the neutral's bonds is a doublet 1.1 eV higher, which may not be a minimum."]}, "attachment": {"vertical_electron_affinity": {"eV": {"ωB97M-V": 2.13, "PBE0-D3(BJ)": 1.92, "r²SCAN-D4": 1.77, "B2GP-PLYP-D3(BJ)": 1.83}, "agreement": "They agree on its sign, and span 0.36 eV (17% of ωB97M-V's).", "of_which_eV": {"spin–orbit": 0.13}}, "adiabatic_electron_affinity": {"eV": {"ωB97M-V": 2.47, "PBE0-D3(BJ)": 2.21, "r²SCAN-D4": 2.07, "B2GP-PLYP-D3(BJ)": 2.15}, "agreement": "They agree on its sign, and span 0.40 eV (16% of ωB97M-V's).", "of_which_eV": {"zero-point": 0.05, "spin–orbit": 0.11}}, "anion's_vertical_detachment_energy": {"eV": {"ωB97M-V": 2.73, "PBE0-D3(BJ)": 2.46, "r²SCAN-D4": 2.28, "B2GP-PLYP-D3(BJ)": 2.39}, "agreement": "They agree on its sign, and span 0.45 eV (16% of ωB97M-V's).", "of_which_eV": {"spin–orbit": 0.11}}, "the_ion's_relaxation_from_the_neutral's_structure_in_ωB97M-V_eV": -0.31, "the_extra_electron's_orbital_in_the_relaxed_anion_in_ωB97M-V": {"percent_on": {"Ta 5d": 71, "Cl 3p": 23, "beyond the free atoms' filled and partly filled shells": 7}, "rms_radius_Å": 1.7, "without_that_electron_it_is_a": "singlet"}}, "breaking": {"a_threshold_is": "The least energy that an electron has to bring, for two parts at rest in their lowest forms. An ion can appear later than that, since no barrier or rate of breaking is calculated, and attachment happens only at the molecule's resonances, which aren't calculated either. A negative threshold means that the step gives out energy. To break a bond into neutrals or an ion pair, an electron usually has to excite the molecule first, which can take several eV more than the energy given. Only the breaks that are listed were calculated, and another, such as one within a ligand or the loss of H2 or HX, may need less.", "breaks": [{"parts": [{"species": "TaCl4(NMe3)", "name": "tetrachloro(trimethylamine)tantalum", "spins": {"TaCl4(NMe3)": "doublet", "TaCl4(NMe3)⁺": "singlet", "TaCl4(NMe3)⁻": "triplet"}, "in_ωB97M-V_eV": {"adiabatic ionisation energy": 6.68, "adiabatic electron affinity": 1.6}}, {"species": "Cl", "name": "chlorine atom", "spins": {"Cl": "doublet", "Cl⁺": "triplet", "Cl⁻": "singlet"}, "in_ωB97M-V_eV": {"adiabatic ionisation energy": 12.99, "adiabatic electron affinity": 3.59}}], "thresholds": [{"bond dissociation energy at 0 K": "TaCl5(NMe3) → TaCl4(NMe3) + Cl", "eV": {"ωB97M-V": 3.37, "PBE0-D3(BJ)": 3.49, "r²SCAN-D4": 3.68, "B2GP-PLYP-D3(BJ)": 3.6}, "agreement": "They agree on its sign, and span 0.31 eV (9% of ωB97M-V's).", "of_which_eV": {"zero-point": -0.07, "spin–orbit": -0.13}}, {"dissociative ionisation": "e⁻ + TaCl5(NMe3) → TaCl4(NMe3)⁺ + Cl + 2 e⁻", "eV": {"ωB97M-V": 10.05, "PBE0-D3(BJ)": 9.98, "r²SCAN-D4": 10.03, "B2GP-PLYP-D3(BJ)": 10.0}, "agreement": "They agree on its sign, and span 0.07 eV (1% of ωB97M-V's).", "of_which_eV": {"zero-point": -0.04, "spin–orbit": -0.05}, "dissociation_energy_of_TaCl5(NMe3)⁺_into_these_in_ωB97M-V_eV": 1.61}, {"dissociative ionisation": "e⁻ + TaCl5(NMe3) → TaCl4(NMe3) + Cl⁺ + 2 e⁻", "eV": {"ωB97M-V": 16.35, "PBE0-D3(BJ)": 16.46, "r²SCAN-D4": 16.7, "B2GP-PLYP-D3(BJ)": 16.49}, "agreement": "They agree on its sign, and span 0.35 eV (2% of ωB97M-V's).", "of_which_eV": {"zero-point": -0.07, "spin–orbit": -0.1}, "dissociation_energy_of_TaCl5(NMe3)⁺_into_these_in_ωB97M-V_eV": 7.92}, {"dissociative attachment": "e⁻ + TaCl5(NMe3) → TaCl4(NMe3)⁻ + Cl", "eV": {"ωB97M-V": 1.76, "PBE0-D3(BJ)": 2.02, "r²SCAN-D4": 2.26, "B2GP-PLYP-D3(BJ)": 2.2}, "agreement": "They agree on its sign, and span 0.50 eV (28% of ωB97M-V's).", "of_which_eV": {"zero-point": -0.1, "spin–orbit": -0.11}, "dissociation_energy_of_TaCl5(NMe3)⁻_into_these_in_ωB97M-V_eV": 4.23}, {"dissociative attachment": "e⁻ + TaCl5(NMe3) → TaCl4(NMe3) + Cl⁻", "eV": {"ωB97M-V": -0.22, "PBE0-D3(BJ)": -0.03, "r²SCAN-D4": 0.11, "B2GP-PLYP-D3(BJ)": 0.1}, "agreement": "They disagree on its sign, and span 0.33 eV (150% of ωB97M-V's).", "of_which_eV": {"zero-point": -0.07, "spin–orbit": -0.09}, "dissociation_energy_of_TaCl5(NMe3)⁻_into_these_in_ωB97M-V_eV": 2.25}, {"ion pair": "e⁻ + TaCl5(NMe3) → TaCl4(NMe3)⁺ + Cl⁻ + e⁻", "eV": {"ωB97M-V": 6.46, "PBE0-D3(BJ)": 6.46, "r²SCAN-D4": 6.46, "B2GP-PLYP-D3(BJ)": 6.49}, "agreement": "They agree on its sign, and span 0.03 eV (0% of ωB97M-V's).", "of_which_eV": {"zero-point": -0.04, "spin–orbit": -0.01}}]}, {"parts": [{"species": "TaCl5", "name": "tantalum pentachloride", "spins": {"TaCl5": "singlet", "TaCl5⁺": "doublet", "TaCl5⁻": "doublet"}, "in_ωB97M-V_eV": {"adiabatic ionisation energy": 10.29, "adiabatic electron affinity": 2.74}}, {"species": "NMe3", "name": "trimethylamine", "spins": {"NMe3": "singlet", "NMe3⁺": "doublet"}, "in_ωB97M-V_eV": {"adiabatic ionisation energy": 7.72}, "notes": ["No form of NMe3⁻ was found that holds its electron and lies less than 1 eV above NMe3, in ωB97X-D3(BJ) and without zero-point energy."]}], "thresholds": [{"bond dissociation energy at 0 K": "TaCl5(NMe3) → TaCl5 + NMe3", "eV": {"ωB97M-V": 1.12, "PBE0-D3(BJ)": 1.02, "r²SCAN-D4": 0.98, "B2GP-PLYP-D3(BJ)": 1.22}, "agreement": "They agree on its sign, and span 0.24 eV (21% of ωB97M-V's).", "of_which_eV": {"zero-point": -0.13, "spin–orbit": 0.02}}, {"dissociative ionisation": "e⁻ + TaCl5(NMe3) → TaCl5⁺ + NMe3 + 2 e⁻", "eV": {"ωB97M-V": 11.41, "PBE0-D3(BJ)": 11.14, "r²SCAN-D4": 11.06, "B2GP-PLYP-D3(BJ)": 11.46}, "agreement": "They agree on its sign, and span 0.40 eV (4% of ωB97M-V's).", "of_which_eV": {"zero-point": -0.13, "spin–orbit": 0.01}, "dissociation_energy_of_TaCl5(NMe3)⁺_into_these_in_ωB97M-V_eV": 2.97}, {"dissociative ionisation": "e⁻ + TaCl5(NMe3) → TaCl5 + NMe3⁺ + 2 e⁻", "eV": {"ωB97M-V": 8.84, "PBE0-D3(BJ)": 8.58, "r²SCAN-D4": 8.45, "B2GP-PLYP-D3(BJ)": 8.92}, "agreement": "They agree on its sign, and span 0.47 eV (5% of ωB97M-V's).", "of_which_eV": {"zero-point": -0.17, "spin–orbit": 0.02}, "dissociation_energy_of_TaCl5(NMe3)⁺_into_these_in_ωB97M-V_eV": 0.41}, {"dissociative attachment": "e⁻ + TaCl5(NMe3) → TaCl5⁻ + NMe3", "eV": {"ωB97M-V": -1.62, "PBE0-D3(BJ)": -1.48, "r²SCAN-D4": -1.37, "B2GP-PLYP-D3(BJ)": -1.25}, "agreement": "They agree on its sign, and span 0.37 eV (23% of ωB97M-V's).", "of_which_eV": {"zero-point": -0.16, "spin–orbit": -0.08}, "dissociation_energy_of_TaCl5(NMe3)⁻_into_these_in_ωB97M-V_eV": 0.85}, {"ion pair": "e⁻ + TaCl5(NMe3) → TaCl5⁻ + NMe3⁺ + e⁻", "eV": {"ωB97M-V": 6.1, "PBE0-D3(BJ)": 6.08, "r²SCAN-D4": 6.1, "B2GP-PLYP-D3(BJ)": 6.45}, "agreement": "They agree on its sign, and span 0.37 eV (6% of ωB97M-V's).", "of_which_eV": {"zero-point": -0.2, "spin–orbit": -0.08}}]}], "notes": ["In ωB97M-V the lowest dissociative ionisation here is e⁻ + TaCl5(NMe3) → TaCl5 + NMe3⁺ + 2 e⁻, at 8.84 eV. It's the lowest in the other methods too.", "In ωB97M-V the lowest dissociative attachment here is e⁻ + TaCl5(NMe3) → TaCl5⁻ + NMe3, at -1.62 eV. It's the lowest in the other methods too."]}, "structures": [{"species": "TaCl5(NMe3)", "spin": "singlet", "in_ωB97X-D3(BJ)": {"parts": [{"part": "Ta", "count": 1, "Hirshfeld_charge_e": 0.57}, {"part": "Cl", "count": 4, "distances_Å": {"Ta–Cl": 2.332}, "Hirshfeld_charge_e": -0.16}, {"part": "Cl", "count": 1, "distances_Å": {"Ta–Cl": 2.271}, "Hirshfeld_charge_e": -0.11}, {"part": "NMe3", "count": 1, "distances_Å": {"Ta–N": 2.461}, "Hirshfeld_charge_e": 0.2}], "angles_degrees": {"Cl–Ta–Cl": [88, 91, 93, 95, 170, 171], "Cl–Ta–N": [82, 85, 86, 89, 175]}, "zero_point_energy_eV": 3.605, "atoms_Å": "Ta 0.000 0.000 0.000; Cl -0.785 2.079 -0.704; Cl 1.354 1.002 1.603; Cl 1.611 -0.084 -1.598; Cl -1.599 -1.101 -1.280; Cl 0.531 -2.052 0.960; C -1.900 -0.914 2.544; N -1.814 0.262 1.643; C -3.141 0.417 0.992; C -1.617 1.463 2.498; H -2.724 -0.767 3.263; H -0.956 -1.033 3.089; H -2.088 -1.819 1.954; H -3.112 1.250 0.281; H -3.404 -0.501 0.458; H -3.902 0.619 1.764; H -2.496 1.589 3.153; H -1.500 2.352 1.868; H -0.722 1.339 3.115"}}, {"species": "TaCl5(NMe3)⁺", "spin": "doublet", "⟨S²⟩_in_ωB97M-V": 0.75, "starts_relaxed": {"by the learned potential": 20, "by DFT": 3}, "in_ωB97X-D3(BJ)": {"parts": [{"part": "Ta", "count": 1, "Hirshfeld_charge_e": 0.62, "Hirshfeld_spin": 0.0}, {"part": "Cl", "count": 1, "distances_Å": {"Ta–Cl": 2.379}, "Hirshfeld_charge_e": -0.2, "Hirshfeld_spin": 0.0}, {"part": "Cl", "count": 2, "distances_Å": {"Ta–Cl": 2.244}, "Hirshfeld_charge_e": -0.05, "Hirshfeld_spin": 0.0}, {"part": "Cl", "count": 1, "distances_Å": {"Ta–Cl": 2.302}, "Hirshfeld_charge_e": -0.12, "Hirshfeld_spin": 0.0}, {"part": "Cl", "count": 1, "distances_Å": {"Ta–Cl": 2.27}, "Hirshfeld_charge_e": -0.08, "Hirshfeld_spin": 0.0}, {"part": "NMe3", "count": 1, "distances_Å": {"Ta–N": 4.987}, "Hirshfeld_charge_e": 0.88, "Hirshfeld_spin": 0.99}], "angles_degrees": {"Cl–Ta–Cl": [86, 89, 90, 93, 117, 122, 175], "Cl–Ta–N": [32, 54, 104, 107, 143]}, "zero_point_energy_eV": 3.458, "atoms_Å": "Ta 0.000 0.000 0.000; Cl -1.128 1.144 -1.755; Cl -1.929 -0.998 0.565; Cl 0.438 1.971 0.979; Cl 1.356 -0.851 -1.654; Cl 1.200 -1.171 1.530; C 0.925 1.288 -4.702; N -0.433 0.838 -4.897; C -0.729 -0.574 -4.874; C -1.485 1.803 -5.113; H 1.618 0.440 -4.734; H 1.174 2.034 -5.474; H 0.979 1.777 -3.713; H -0.417 -0.974 -3.894; H -1.800 -0.744 -5.033; H -0.134 -1.077 -5.655; H -1.138 2.808 -4.846; H -1.762 1.776 -6.184; H -2.365 1.522 -4.517"}}, {"species": "TaCl5(NMe3)⁻", "spin": "doublet", "⟨S²⟩_in_ωB97M-V": 0.75, "starts_relaxed": {"by the learned potential": 20, "by DFT": 2}, "in_ωB97X-D3(BJ)": {"parts": [{"part": "Ta", "count": 1, "Hirshfeld_charge_e": 0.41, "Hirshfeld_spin": 0.78}, {"part": "Cl", "count": 2, "distances_Å": {"Ta–Cl": 2.384}, "Hirshfeld_charge_e": -0.24, "Hirshfeld_spin": 0.0}, {"part": "Cl", "count": 2, "distances_Å": {"Ta–Cl": 2.425}, "Hirshfeld_charge_e": -0.31, "Hirshfeld_spin": 0.06}, {"part": "Cl", "count": 1, "distances_Å": {"Ta–Cl": 2.358}, "Hirshfeld_charge_e": -0.3, "Hirshfeld_spin": 0.07}, {"part": "NMe3", "count": 1, "distances_Å": {"Ta–N": 2.468}, "Hirshfeld_charge_e": 0.01, "Hirshfeld_spin": 0.03}], "angles_degrees": {"Cl–Ta–Cl": [88, 89, 90, 91, 92, 93, 96, 170, 175], "Cl–Ta–N": [82, 86, 89, 91, 175]}, "zero_point_energy_eV": 3.558, "atoms_Å": "Ta 0.000 0.000 0.000; Cl -0.643 2.218 -0.594; Cl 1.504 0.775 1.737; Cl 1.735 -0.068 -1.595; Cl -1.588 -0.890 -1.606; Cl 0.300 -2.216 0.802; C -1.820 -0.822 2.626; N -1.805 0.292 1.657; C -3.114 0.340 0.979; C -1.636 1.542 2.429; H -2.606 -0.646 3.385; H -0.840 -0.892 3.117; H -2.015 -1.766 2.105; H -3.110 1.152 0.240; H -3.289 -0.602 0.448; H -3.918 0.513 1.720; H -2.455 1.634 3.168; H -1.656 2.400 1.748; H -0.667 1.526 2.941"}}], "run_times": ["ωB97X-D3(BJ) relaxations of a neutral species, with its vibrations, and its single points in four functionals and with spin–orbit coupling, and its ions at that structure, its Hartree–Fock orbitals and its dipole in small fields, in PySCF, 2 runs (18 to 19 atoms): 2,264 to 2,360 s each on 16 vCPUs (AMD EPYC).", "search over the ions' shapes, conformers and spins, with the learned potential OrbMol-v2, 4 runs (6 to 19 atoms): 26 to 143 s each on 4 vCPUs (AMD EPYC).", "ωB97X-D3(BJ) relaxations of a cation, with its vibrations, and its single points in four functionals and with spin–orbit coupling, in PySCF, 2 runs (18 to 19 atoms): 1,087 to 3,227 s each on 16 vCPUs (AMD EPYC, Intel Xeon).", "ωB97X-D3(BJ) relaxations of an anion, with its vibrations, and its single points in four functionals and with spin–orbit coupling, in PySCF, 2 runs (18 to 19 atoms): 2,489 to 2,535 s each on 16 vCPUs (AMD EPYC, Intel Xeon).", "search over shapes, conformers and spins, with the learned potential OrbMol-v2 (18 atoms): 97 s on 4 vCPUs (AMD EPYC).", "ωB97X-D3(BJ) relaxations of a neutral species, with its vibrations, and its single points in four functionals and with spin–orbit coupling, and its ions at that structure, its Hartree–Fock orbitals and its dipole in small fields, in PySCF, 2 runs (1 to 13 atoms): 20 to 304 s each on 4 vCPUs (AMD EPYC).", "ωB97X-D3(BJ) relaxations of a cation, with its vibrations, and its single points in four functionals and with spin–orbit coupling, in PySCF, 2 runs (1 to 13 atoms): 14 to 242 s each on 4 vCPUs (AMD EPYC).", "ωB97X-D3(BJ) relaxations of an anion, with its vibrations, and its single points in four functionals and with spin–orbit coupling, in PySCF (1 atoms): 13 s on 4 vCPUs (AMD EPYC).", "ωB97X-D3(BJ) relaxations of a neutral species, with its vibrations, and its single points in four functionals and with spin–orbit coupling, and its ions at that structure, its Hartree–Fock orbitals and its dipole in small fields, in PySCF (6 atoms): 1,146 s on 8 vCPUs (AMD EPYC).", "ωB97X-D3(BJ) relaxations of a cation, with its vibrations, and its single points in four functionals and with spin–orbit coupling, in PySCF (6 atoms): 1,371 s on 8 vCPUs (AMD EPYC).", "ωB97X-D3(BJ) relaxations of an anion, with its vibrations, and its single points in four functionals and with spin–orbit coupling, in PySCF (6 atoms): 1,270 s on 8 vCPUs (AMD EPYC).", "ωB97X-D3(BJ) relaxations of an anion, in PySCF (13 atoms): 129 s on 4 vCPUs (AMD EPYC)."]}